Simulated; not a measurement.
{"formula": "In7AlSb8", "space_group": "F-43m", "property": "shifts of the vibrations at Γ with pressure", "method": {"name": "harmonic modes at Γ, from force constants by displacements in r²SCAN+rVV10, in cells with 1% less and more volume, with the shape and atoms relaxed", "program": "The DFT code, with our own scripts for the modes and their slopes", "known_error": "In our tests on 14 insulators without moments, half of 62 measured slopes, all under 10 cm⁻¹ per GPa, were met within 0.4, and nine in ten within 1.1."}, "notes": ["A Grüneisen parameter is −d ln ν/d ln V, and a slope is that times the frequency over the bulk modulus, both at zero pressure and 0 K.", "Under 50 cm⁻¹ neither a Grüneisen parameter nor a slope counts as a value, since a small error in the forces can change them much.", "In our tests, two codes' Grüneisen parameters differed by up to 0.15 for lines above 170 cm⁻¹, and mostly by up to 0.4 for those from 90 to 150, and none under 90 was compared. For a line near 90 cm⁻¹ that pressure softens fast, they were −5.9 and −4.4.", "Polar modes are taken at their transverse frequencies.", "The values leave out spin–orbit coupling.", "The remaining notes are on the crystal's structure and ground state.", "The ground state's two gaps alone don't show whether spin–orbit coupling has inverted the bands.", "With spin–orbit coupling a gap in r²SCAN+rVV10 is usually too narrow, unless the bands are inverted, so it needn't be nearer the real one than the gap without."], "caution": "The crystal's structure or ground state is in some doubt; see the notes after the results.", "values": {"highest_mode_slope_cm-1_per_GPa": 8.9, "highest_mode_gruneisen_parameter": 1.47, "least_gruneisen_parameter_of_modes_from_50_cm-1": 0.5, "modes": [{"frequency_cm-1": 32, "symmetry": "T2", "allowed_in": "Raman and infrared", "gruneisen_parameter": null, "slope_cm-1_per_GPa": null, "kinetic_energy_and_motion": "In 50%, Sb 49%"}, {"frequency_cm-1": 32, "symmetry": "T1", "allowed_in": "neither Raman nor infrared", "gruneisen_parameter": null, "slope_cm-1_per_GPa": null, "kinetic_energy_and_motion": "In 51%, Sb 49%"}, {"frequency_cm-1": 33, "symmetry": "E", "allowed_in": "Raman", "gruneisen_parameter": null, "slope_cm-1_per_GPa": null, "kinetic_energy_and_motion": "In 53%, Sb 47%"}, {"frequency_cm-1": 39, "symmetry": "T1", "allowed_in": "neither Raman nor infrared", "gruneisen_parameter": null, "slope_cm-1_per_GPa": null, "kinetic_energy_and_motion": "In 56%, Sb 44%"}, {"frequency_cm-1": 48, "symmetry": "T2", "allowed_in": "Raman and infrared", "gruneisen_parameter": null, "slope_cm-1_per_GPa": null, "kinetic_energy_and_motion": "Sb 58%, In 34%"}, {"frequency_cm-1": 130, "symmetry": "A1", "allowed_in": "Raman", "gruneisen_parameter": 0.5, "slope_cm-1_per_GPa": 1.4, "kinetic_energy_and_motion": "In 54%, Sb 46%"}, {"frequency_cm-1": 134, "symmetry": "T2", "allowed_in": "Raman and infrared", "gruneisen_parameter": 0.6, "slope_cm-1_per_GPa": 1.8, "kinetic_energy_and_motion": "Sb 64%, In 36%"}, {"frequency_cm-1": 146, "symmetry": "A1", "allowed_in": "Raman", "gruneisen_parameter": 1.3, "slope_cm-1_per_GPa": 4.1, "kinetic_energy_and_motion": "Sb 98%"}, {"frequency_cm-1": 146, "symmetry": "E", "allowed_in": "Raman", "gruneisen_parameter": 1.3, "slope_cm-1_per_GPa": 3.9, "kinetic_energy_and_motion": "Sb 99%"}, {"frequency_cm-1": 157, "symmetry": "T2", "allowed_in": "Raman and infrared", "gruneisen_parameter": 1.2, "slope_cm-1_per_GPa": 4.1, "kinetic_energy_and_motion": "In 83%, Sb 17%; stretches In–Sb"}, {"frequency_cm-1": 161, "symmetry": "A1", "allowed_in": "Raman", "gruneisen_parameter": 1.7, "slope_cm-1_per_GPa": 5.7, "kinetic_energy_and_motion": "Sb 56%, In 44%; stretches In–Sb"}, {"frequency_cm-1": 165, "symmetry": "T2", "allowed_in": "Raman and infrared", "gruneisen_parameter": 1.6, "slope_cm-1_per_GPa": 5.6, "kinetic_energy_and_motion": "In 57%, Sb 42%; stretches In–Sb"}, {"frequency_cm-1": 173, "symmetry": "T1", "allowed_in": "neither Raman nor infrared", "gruneisen_parameter": 1.67, "slope_cm-1_per_GPa": 6.1, "kinetic_energy_and_motion": "Sb 54%, In 46%; stretches In–Sb"}, {"frequency_cm-1": 176, "symmetry": "T2", "allowed_in": "Raman and infrared", "gruneisen_parameter": 1.54, "slope_cm-1_per_GPa": 5.7, "kinetic_energy_and_motion": "Sb 55%, In 45%; stretches In–Sb"}, {"frequency_cm-1": 176, "symmetry": "E", "allowed_in": "Raman", "gruneisen_parameter": 1.45, "slope_cm-1_per_GPa": 5.4, "kinetic_energy_and_motion": "Sb 53%, In 47%; stretches In–Sb"}, {"frequency_cm-1": 180, "symmetry": "T1", "allowed_in": "neither Raman nor infrared", "gruneisen_parameter": 1.5, "slope_cm-1_per_GPa": 5.7, "kinetic_energy_and_motion": "Sb 53%, In 47%; stretches In–Sb"}, {"frequency_cm-1": 181, "symmetry": "T2", "allowed_in": "Raman and infrared", "gruneisen_parameter": 1.36, "slope_cm-1_per_GPa": 5.2, "kinetic_energy_and_motion": "Sb 50%, In 50%; stretches In–Sb"}, {"frequency_cm-1": 289, "symmetry": "T2", "allowed_in": "Raman and infrared", "gruneisen_parameter": 1.47, "slope_cm-1_per_GPa": 8.9, "kinetic_energy_and_motion": "Al 88%; stretches Al–Sb"}], "bulk_modulus_GPa": 47}, "structure": {"cell": {"a": 12.947}, "sites": [["In", "4a", 0, 0, 0], ["In", "24g", 0.0008, 0.25, 0.25], ["Al", "4b", 0.5, 0.5, 0.5], ["Sb", "16e", 0.3792, 0.3792, 0.3792], ["Sb", "16e", 0.875, 0.875, 0.875]], "relaxed_in": "r²SCAN+rVV10", "starting_structure": "an ordered model of a disordered alloy, made by putting other elements into a structure from the Materials Project or the Crystallography Open Database and relaxing it with the learned potential PET-OMat"}, "ground_state": {"method": "r²SCAN+rVV10", "program": "dft", "energy_above_hull_meV_per_atom": 5, "magnetic_order": "none"}, "notes_on_the_results": {"notes": ["A separate calculation of its harmonic spectrum, by frozen waves, found no imaginary mode at its own wavevectors.", "The remaining notes are on the crystal's structure and ground state.", "In r²SCAN+rVV10, a gap as narrow as this crystal's is often half the real one, or less."]}, "run_times": {"this_property": ["r²SCAN+rVV10 relaxation in a fixed cell, 3 runs (16 atoms, 4×4×4 k-mesh, 3 steps): 12 to 16 s each on 16 vCPUs (AMD EPYC), summing to 44 s.", "r²SCAN+rVV10 finite-difference Γ-point phonons with their ground state, 4 runs (16 atoms): from 2.0 min (4×4×4 k-mesh) to 8.5 min (7×7×7 k-mesh) on 16 vCPUs (AMD EPYC), summing to 27 min.", "Together these used 7.4 vCPU-hours."]}}